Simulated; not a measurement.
{"material": "amorphous Al₃₅Hf₂₄Si₂₄Zr₁₇ oxynitride with 9% N", "family": "amorphous high-κ oxides", "design": {"base": "Al", "second": "Hf", "second_percent": 24, "third": "Zr", "third_percent": 17, "fourth": "Si", "fourth_percent": 24, "nitrogen": 9}, "nominal_atomic_percent": {"Al": 12.74, "Hf": 8.74, "N": 5.72, "O": 57.87, "Si": 8.74, "Zr": 6.19}, "method": "One cell of this glass, which learned potentials quenched from the melt and DFT then relaxed. One cell's values scatter about the glass's. Springs kept the hot anions from pairing. So fast a quench leaves more disorder than a real glass has, and the composition may really crystallise or unmix. VASP then calculated the cells in r²SCAN+rVV10 at one k-point, without spin. A learned potential proposes how the ions follow a strain or a field, and directions in which it slides are pinned. That can leave one cell's modulus a fifth too high. The moduli are Voigt's averages, an upper bound. Neighbours are counted within 1.32 times the cation's usual distance to its three nearest anions, and their means are over the cations. The mean bond length averages each kind of bond's median. The formation energy is from the elements' crystals and molecules, with no correction. The electrons' responses are plain r²SCAN's. The spectrum is of independent electrons on a finer mesh, with the empty bands raised by HSE06's shift. Tauc's line is fitted where α is 30,000 to 200,000 per cm, and no gap is given where it ends well below the cells' lowest transitions. The index is at 633 nm, from ε∞ in a finite field, with that spectrum's dispersion.", "check_against_measurements": {"summary": "Against measurements on dense films and bulk glasses of oxides and oxynitrides, this method's mean error, and its root-mean-square error in a change, were: density 1% low and 5% (45 cases); Young's modulus 18% low and 21% (29 cases); index 1% high and 3% (34 cases); dielectric constant κ 3% low and 37% (76 cases); Tauc gap 13% low and 23% (31 cases, and 1 with no value). Over amorphous materials of all sorts, they were 1% high and 2% for 50 bond lengths, and 1% high and 13% for 53 coordination numbers. No formation energy or thermal conductivity was compared.", "properties": {"density": {"bar": "met", "least_change_taken_as_resolved": "12%"}, "Young's modulus": {"bar": "missed, with an error in a change of 21% (23% among films), against a bar of 11% and 64% for predicting no change", "least_change_taken_as_resolved": "26%"}, "refractive index": {"bar": "missed, with an error in a change of 4.1% among films, against a bar of 3.5% and 19% for predicting no change", "least_change_taken_as_resolved": "7%"}, "dielectric constant κ": {"bar": "missed, with an error in a change of 37% (45% among films), against a bar of 15% and 90% for predicting no change", "least_change_taken_as_resolved": "57%"}, "Tauc gap": {"bar": "missed, with an error in a change of 23%, against a bar of 9% and 39% for predicting no change", "least_change_taken_as_resolved": "26%"}, "mean bond length": {"bar": "missed, with an error in a change of 2.7% among films, against a bar of 2% and 22% for predicting no change", "least_change_taken_as_resolved": "4%"}, "mean coordination number": {"bar": "missed, with an error in a change of 13% (15% among films), against a bar of 10% and 69% for predicting no change", "least_change_taken_as_resolved": "17%"}}}, "atoms_in_the_cell": {"Al": 13, "Hf": 8, "N": 5, "O": 56, "Si": 8, "Zr": 6}, "density_g_per_cm3": 5.229, "youngs_modulus_gpa": 116.127, "mean_coordination": 5.171, "mean_bond_length_angstrom": 1.941, "formation_energy_ev_per_atom": -3.157, "static_dielectric_constant": 13.389, "refractive_index": 1.914, "tauc_gap_ev": 4.807, "bulk_modulus_gpa": 88.004, "shear_modulus_gpa": 45.359, "electronic_dielectric_constant": 3.567, "hse06_gap_between_levels_at_gamma_ev": 4.666, "failures": [], "structure_from_the_learned_potential": {"cubic_cell_side_angstrom": 10.427, "positions_angstrom": {"Al": [[3.207, 9.736, 7.438], [8.616, 3.407, 1.872], [6.586, 4.721, 6.459], [4.108, 4.428, 5.303], [8.377, 10.211, 6.953], [5.968, 7.892, 6.526], [2.468, 5.807, 3.366], [3.327, 3.906, 9.889], [8.007, 1.242, 9.726], [9.235, 9.185, 1.154], [0.424, 0.135, 9.016], [3.96, 7.661, 4.482], [2.002, 8.857, 10.426]], "Hf": [[10.081, 7.018, 3.985], [6.367, 0.554, 1.419], [6.012, 3.68, 0.468], [5.951, 2.183, 7.669], [3.468, 2.815, 2.341], [10.4, 3.452, 8.931], [4.727, 7.946, 1.234], [10.03, 0.757, 4.013]], "N": [[10.312, 7.104, 6.255], [2.343, 10.147, 9.142], [10.253, 4.625, 7.244], [0.334, 2.149, 5.371], [10.028, 9.8, 7.572]], "O": [[1.572, 4.238, 10.015], [8.154, 7.582, 3.765], [7.343, 3.596, 7.637], [7.881, 10.119, 0.197], [2.564, 0.852, 6.131], [1.406, 5.598, 1.945], [5.94, 9.196, 2.376], [5.237, 2.161, 1.705], [10.202, 9.211, 4.955], [3.884, 6.931, 2.843], [8.326, 0.591, 5.236], [8.741, 10.101, 2.707], [6.192, 1.976, 9.72], [2.609, 5.842, 8.146], [9.041, 5.256, 3.358], [9.771, 1.582, 9.437], [1.934, 8.676, 6.691], [5.772, 5.062, 4.776], [7.026, 4.111, 2.277], [7.856, 2.126, 0.931], [0.137, 8.405, 2.415], [4.802, 4.599, 9.218], [3.382, 2.147, 10.095], [8.199, 5.515, 5.893], [4.011, 4.314, 1.061], [3.658, 1.549, 3.869], [5.736, 7.571, 9.86], [1.298, 2.293, 7.975], [4.674, 10.236, 0.303], [3.214, 7.559, 10.185], [7.59, 0.863, 8.022], [0.272, 9.472, 0.068], [8.747, 7.537, 0.897], [6.201, 6.552, 1.643], [3.351, 6.162, 5.344], [2.625, 9.06, 1.68], [5.719, 7.78, 4.762], [6.646, 0.945, 3.464], [0.845, 5.297, 4.504], [2.48, 3.721, 6.115], [1.831, 7.621, 3.93], [7.338, 8.944, 6.291], [8.617, 6.685, 8.385], [3.393, 4.28, 3.663], [9.46, 2.548, 3.185], [5.972, 6.292, 7.26], [5.933, 1.218, 5.889], [1.594, 10.389, 3.638], [1.543, 2.904, 1.863], [7.634, 3.138, 4.981], [9.876, 4.025, 0.716], [5.017, 3.691, 6.615], [4.467, 8.4, 7.354], [7.537, 4.735, 10.213], [3.737, 9.402, 4.691], [4.408, 0.655, 8.099]], "Si": [[0.994, 4.259, 1.184], [7.038, 1.664, 4.846], [1.598, 8.866, 2.892], [1.662, 2.321, 6.381], [0.326, 8.777, 6.468], [2.972, 0.351, 4.595], [9.226, 6.032, 7.076], [3.763, 0.643, 9.618]], "Zr": [[1.601, 5.759, 6.497], [6.95, 5.828, 3.359], [7.183, 9.282, 4.084], [7.559, 6.676, 10.131], [9.588, 3.864, 4.915], [4.377, 6.607, 8.619]]}}, "structure_relaxed_by_dft": {"cubic_cell_side_angstrom": 10.375, "positions_angstrom": {"Al": [[3.225, 9.672, 7.358], [8.481, 3.384, 1.869], [6.602, 4.674, 6.48], [4.093, 4.401, 5.371], [8.369, 10.171, 6.874], [6.006, 7.838, 6.454], [2.405, 5.762, 3.336], [3.246, 4.132, 9.587], [7.926, 1.186, 9.693], [9.204, 9.148, 1.103], [0.474, 0.311, 8.895], [3.923, 7.597, 4.516], [2.018, 8.933, 10.346]], "Hf": [[10.034, 7.006, 3.988], [6.258, 0.575, 1.367], [5.905, 3.693, 0.451], [5.933, 2.125, 7.643], [3.417, 2.88, 2.37], [10.11, 3.463, 8.931], [4.668, 7.872, 1.243], [9.995, 0.76, 3.942]], "N": [[10.266, 7.063, 6.245], [2.348, 10.202, 9.036], [10.236, 4.597, 7.201], [0.374, 2.15, 5.269], [10.023, 9.803, 7.506]], "O": [[1.438, 4.106, 9.931], [8.119, 7.543, 3.719], [7.408, 3.541, 7.653], [7.784, 10.017, 0.199], [2.514, 0.798, 6.137], [1.36, 5.469, 1.944], [5.86, 9.14, 2.329], [5.116, 2.191, 1.66], [10.213, 9.154, 4.922], [3.864, 6.846, 2.871], [8.292, 0.594, 5.167], [8.71, 10.022, 2.673], [6.169, 1.937, 9.68], [2.728, 5.464, 8.262], [8.995, 5.228, 3.352], [9.649, 1.583, 9.472], [1.958, 8.494, 6.751], [5.744, 5.005, 4.816], [6.901, 4.079, 2.314], [7.754, 2.066, 0.974], [0.169, 8.346, 2.395], [4.955, 4.792, 9.298], [3.526, 2.359, 9.56], [8.172, 5.491, 5.868], [3.81, 4.299, 0.971], [3.659, 1.587, 3.899], [5.709, 7.605, 9.823], [1.057, 2.153, 7.945], [4.56, 10.318, 0.269], [3.168, 7.587, 10.056], [7.557, 0.82, 7.972], [0.3, 9.533, 0.058], [8.722, 7.486, 0.872], [6.14, 6.474, 1.617], [3.4, 6.143, 5.505], [2.662, 8.988, 1.673], [5.707, 7.706, 4.7], [6.593, 0.96, 3.403], [0.9, 5.3, 4.541], [2.471, 3.651, 6.184], [1.861, 7.574, 3.94], [7.356, 8.892, 6.204], [8.608, 6.613, 8.389], [3.362, 4.298, 3.73], [9.344, 2.532, 3.178], [6.031, 6.278, 7.251], [5.899, 1.217, 5.833], [1.624, 10.346, 3.597], [1.517, 2.753, 1.827], [7.592, 3.14, 4.995], [9.774, 3.945, 0.764], [5.013, 3.694, 6.707], [4.492, 8.345, 7.247], [7.574, 4.643, 10.238], [3.721, 9.351, 4.714], [4.494, 0.542, 7.968]], "Si": [[0.964, 4.129, 1.155], [7.002, 1.671, 4.788], [1.622, 8.814, 2.882], [1.599, 2.273, 6.402], [0.354, 8.72, 6.458], [2.973, 0.367, 4.586], [9.199, 5.992, 7.056], [3.764, 0.759, 9.437]], "Zr": [[1.626, 5.724, 6.565], [6.884, 5.794, 3.38], [7.148, 9.248, 4.01], [7.502, 6.604, 10.107], [9.551, 3.853, 4.877], [4.404, 6.657, 8.559]]}}, "run_times": ["melt and quench on the learned potential PET-MAD-S 1.6, 6 runs (96 to 104 atoms): 6,034 to 7,169 s each on 4 vCPUs (AMD EPYC).", "r²SCAN+rVV10 relaxation in VASP, 6 runs (96 to 104 atoms): 199 to 692 s each on 16 vCPUs (AMD EPYC, Intel Xeon).", "r²SCAN response to a field in VASP, 4 runs (96 to 99 atoms): 720 to 1,492 s each on 16 vCPUs (AMD EPYC, Intel Xeon).", "r²SCAN+rVV10 force constants in VASP, 4 runs (96 to 99 atoms): 393 to 533 s each on 16 vCPUs (AMD EPYC, Intel Xeon).", "r²SCAN+rVV10 elastic constants in VASP, 6 runs (96 to 104 atoms): 656 to 1,189 s each on 16 vCPUs (AMD EPYC, Intel Xeon).", "HSE06 levels in VASP, 4 runs (96 to 99 atoms): 104 to 183 s each on 16 vCPUs (AMD EPYC, Intel Xeon).", "r²SCAN optical spectrum in VASP, 4 runs (96 to 99 atoms): 379 to 700 s each on 16 vCPUs (AMD EPYC, Intel Xeon)."]}